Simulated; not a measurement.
{"formula": "(NS2)(AsF6)", "space_group": "C2/m", "property": "orbital make-up of the electronic states", "method": {"name": "r²SCAN+rVV10, with Löwdin's projections of the states", "program": "our DFT code", "known_error": "In our tests on 61 crystals, our DFT code and VASP agreed within 0.05 eV on a centre and 1 point on a share nine times in ten, but another choice of orbitals often changes a share by 10 to 60% of itself, and typically moves a centre by 0.1 eV, or by 0.3 for an early metal's d and 0.7 for a metal's p."}, "notes": ["Our DFT code projects the states on free atoms' orbitals, made orthogonal by Löwdin's method, and our own script averages over energy, so counts and shares are approximate.", "A shell's centre is the mean energy of the middle 80% of its filled states, over all its element's atoms, and its marks are the means around their 10% and 90% points. Its count includes its share of the bonds, so a formally empty shell has one too.", "What a shell has below the lowest energy that is counted, as in the 2s bands of N, O and F, is left out, so its count can be short.", "Energies are from the valence-band top, and states are counted down to −12 eV, or −17 for As 4s. A shell may have gaps between its marks, so its centre is a mean and needn't be a level. Weight in a distant band can pull a mark far out, and the centre too.", "The shares of the highest filled and the lowest empty state are means over any states that are degenerate with them. Those within 0.3 eV can differ, since a flatter band nearby can outweigh that state.", "The rest of the states lies in shells that aren't named, such as most elements' outer s, or in no orbital, as between the atoms.", "The remaining notes are on the crystal's structure and ground state.", "In a crystal of molecules, the gap in r²SCAN+rVV10 was typically 35 to 45% narrower than by G₀W₀ in our tests."], "values": {"filled_shells": {"As 4s": {"electrons_per_atom": 0.6, "centre_eV": -9.85, "lower_mark_eV": -9.9, "upper_mark_eV": -9.8}, "As 4p": {"electrons_per_atom": 0.9, "centre_eV": -6.08, "lower_mark_eV": -6.2, "upper_mark_eV": -5.3}, "N 2p": {"electrons_per_atom": 2.9, "centre_eV": -5.25, "lower_mark_eV": -5.8, "upper_mark_eV": -4.0}, "S 3p": {"electrons_per_atom": 3.3, "centre_eV": -2.38, "lower_mark_eV": -6.5, "upper_mark_eV": -0.2}, "F 2p": {"electrons_per_atom": 5.6, "centre_eV": -3.24, "lower_mark_eV": -6.2, "upper_mark_eV": -1.8}}, "shares_within_0.3_eV_of_the_valence_band_top_percent": {"S 3p": 93, "F 2p": 7, "the rest": 1}, "shares_within_0.3_eV_of_the_conduction_band_bottom_percent": {"S 3p": 64, "N 2p": 30, "F 2p": 2, "the rest": 3}, "shares_of_the_highest_filled_state_percent": {"S 3p": 92, "F 2p": 8, "the rest": 1}, "shares_of_the_lowest_empty_state_percent": {"S 3p": 63, "N 2p": 31, "F 2p": 2, "As 4p": 1, "the rest": 4}}, "structure": {"cell": {"a": 9.354, "b": 6.259, "c": 5.17, "beta": 90.58}, "sites": [["As", "2a", 0, 0, 0], ["N", "2d", 0, 0.5, 0.5], ["S", "4i", 0.3572, 0, 0.3696], ["F", "4i", 0.1024, 0, 0.7217], ["F", "8j", 0.1104, 0.1967, 0.1328]], "relaxed_in": "r²SCAN+rVV10", "starting_structure": "a calculated one from the Materials Project"}, "ground_state": {"method": "r²SCAN+rVV10", "program": "our DFT code", "energy_above_hull_meV_per_atom": 62, "magnetic_order": "none"}, "run_times": {"this_property": ["Our DFT code, r²SCAN+rVV10 single point with density of states (10 atoms, 5×5×5 k-mesh, 11×11×11 k-mesh for the density of states): 13 s on 16 vCPUs (AMD EPYC)."]}}